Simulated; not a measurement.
{"formula": "Cs2CuCl5", "space_group": "I4mm", "property": "band gap", "method": {"name": "HSE06, without phonons or spin–orbit coupling, but for the values that name the coupling", "program": "dft", "known_error": "In our one test on a compound with trivalent Cu, Ag or Au, the mixed-valent AgO, HSE06's gap was a few tenths of an eV narrower than the measured one, though it often overstates other metals' gaps between d levels."}, "notes": ["If this gap lies between the filled and the empty d levels of Cu, HSE06 may overstate it, since in pyrite it sets such levels over 1 eV farther apart than GW does (Zhang and Jiang, 2021, Front. Chem. 9, 747972).", "HSE06's band edges were sought on its k-mesh, at points where the ground state's bands lie at or near their edges, and where its own levels pointed to a narrower gap. So a place that symmetry doesn't fix is usually taken from those bands, and is only rough.", "Coordinates of k are in the reciprocal axes of the conventional cell."], "structure": {"cell": {"a": 7.074, "c": 9.936}, "sites": [["Cs", "4b", 0, 0.5, 0], ["Cu", "2a", 0, 0, 0.2249], ["Cl", "2a", 0, 0, 0.9645], ["Cl", "8c", 0.2195, 0.2195, 0.2527]], "relaxed_in": "r²SCAN+rVV10", "starting_structure": "a calculated one from the Alexandria database"}, "values": {"band_gap_eV": 1.07, "gap_type": "indirect", "valence_top_at": "Γ", "conduction_bottom_at": "zone-boundary point k = (0.5, 0.5, 0.5)", "least_direct_gap_eV": 1.34, "least_direct_gap_at": "near k = (0.2, 0.2, 0)", "band_gap_with_spin_orbit_eV": 1.06}, "ground_state": {"method": "r²SCAN+rVV10", "program": "dft", "energy_above_hull_meV_per_atom": 36, "band_gap_eV": 0.39, "magnetic_order": "none"}, "notes_on_the_results": {"notes": ["The gap with spin–orbit coupling is HSE06's, less the 0.01 eV that the coupling takes from the gap in r²SCAN on this structure.", "In hindsight, the test on AgO probably shows no error of HSE06's."]}, "run_times": {"this_property": ["HSE06 single point with band energies (8 atoms, 75 k-points, bands at 4 k-points): 35 s on 16 vCPUs (Intel Xeon).", "r²SCAN single point, 2 runs (8 atoms): 14 s (192 k-points) and 16 s (75 k-points) on 4 vCPUs (Intel Xeon).", "r²SCAN single point with band energies, 2 runs (8 atoms, 5×5×5 k-mesh): 18 s (bands at 7 k-points) and 38 s (bands at 60 k-points) on 4 vCPUs (Intel Xeon).", "r²SCAN+SOC single point with band energies (8 atoms, 75 k-points, with a search for the band edges over many further k-points): 13 s on 16 vCPUs (AMD EPYC).", "Together these used 19 vCPU-minutes.", "Of these, the runs added for a study of the band edges with spin–orbit coupling (methods run: r²SCAN, r²SCAN+SOC) used 9.2 vCPU-minutes.", "A calculation may also rest on runs that weren't added for it."]}}